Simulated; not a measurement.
{"formula": "CuIn2PS2", "space_group": "I-4m2", "property": "point defect", "of": {"defect": "In vacancy"}, "method": {"name": "HSE06 supercell at one k-point, with the atoms held where r²SCAN left them after a search in PBEsol, and corrected for its size", "program": "VASP 6.6.1, with our DFT code for the band gap and the permittivities, and pydefect 0.10.1 for the correction", "known_error": "This sort of defect wasn't checked systematically, but donors' levels deeper than 0.1 eV were 0.3 eV from measured ones on average, and anion vacancies' 0.5 eV."}, "notes": ["Charges from +3 to −3 were calculated, in a supercell of 54 atoms whose images lie 12.0 Å apart. There, at one mean-value k-point, away from Γ, VASP relaxed 26 defect structures with PBEsol, and then, with r²SCAN, the best at each charge that the defect held. A relaxation stops, often at its first step in the second functional, once it is predicted to gain under 4 meV more in the first or 8 meV in the second, and that gain is counted. One that runs out of steps may have up to 50 meV left. The size correction (after Kumagai and Oba) uses a static permittivity of 11.1 to 11.8 by axis, from our DFT code's perturbation theory with r²SCAN. That functional gives this crystal a direct gap of only 0.22 eV, so the permittivity is a rough one, from a coarse k-mesh that avoids the points of high symmetry.", "VASP then ran HSE06 on six of the defect's structures and on the perfect cell, with the atoms held. Those are the states that were stable in r²SCAN or might become so, and the hybrid hasn't tested any other charge. The valence-band top is the perfect cell's highest level, moved by r²SCAN's step from its k-point to the true top, and the gap of 1.0 eV is HSE06's by our DFT code.", "Only the nearest neighbours are listed, so longer bonds may be left out.", "The remaining notes are on the crystal's structure and ground state.", "r²SCAN puts Cu's and Ag's filled d levels too high, so such a compound's gap is typically 0.6 to 1.1 eV too narrow, and can close."], "caution": "Some of these results are doubtful; see the notes after them.", "values": {"host_band_gap_eV": 0.98}, "structure": {"cell": {"a": 4.039, "c": 16.707}, "sites": [["Cu", "2a", 0, 0, 0], ["In", "4e", 0, 0, 0.3409], ["P", "2c", 0, 0.5, 0.25], ["S", "4f", 0, 0.5, 0.5699]], "relaxed_in": "r²SCAN", "starting_structure": "a calculated one, made by putting other elements into a structure from the Materials Project or the Crystallography Open Database and relaxing it with the learned potential PET-OMat"}, "ground_state": {"method": "r²SCAN", "program": "our DFT code", "energy_above_hull_meV_per_atom": 16, "magnetic_order": "none"}, "notes_on_the_results": {"notes": ["A carrier is widely spread in the hybrid. In so small a cell its exchange with itself and the size correction then make its level too deep, so that isn't settled.", "A charge of +2 isn't counted, since its last carriers are probably the band's own, which only so small a cell holds near the defect.", "As the Fermi level rises through the gap, the defect's charge seems to go from +2 to +1, then −2, then −3. (+2/+1) isn't settled, and came out 0.03 eV above the valence-band top and 0.95 eV below the conduction-band bottom. (+1/−2) isn't settled, and came out 0.63 eV above the valence-band top and 0.35 eV below the conduction-band bottom. It takes more than one electron at once (negative U), and there the charge 0 lies 0.03 eV higher and −1 lies 0.13 eV higher. (−2/−3) isn't settled, and came out 0.92 eV above the valence-band top and 0.06 eV below the conduction-band bottom.", "Counting from the valence-band top, the study from r²SCAN's energies, in the same gap, has (+1/−1) at 0.53 eV; (−1/−3) at 0.69 eV.", "At a charge of −3, its 2 nearest S (at first 2.51 Å away) move by under 0.05 Å on average, and its 2 nearest P (at first 2.53 Å away) move about 0.5 Å inwards. At a charge of −2, with one unpaired electron and 65% of the atoms' spin on two S and four Cu, its 2 nearest S (at first 2.51 Å away) move about 0.05 Å outwards, and its 2 nearest P (at first 2.53 Å away) move about 0.5 Å inwards. At a charge of +1, one S atom nearby moves 2.3 Å, into the empty site, and then has 2 P at 2.15 Å. At a charge of +2, with one unpaired electron and 76% of the atoms' spin on one S and two Cu, one S atom nearby moves 2.4 Å, into the empty site, and then has 2 P at 2.15 Å.", "At a charge of −2 a carrier has a wide orbital, which in so small a cell gains up to 0.11 eV too much by exchange with itself, so it may be bound that much less.", "At a charge of −1 or above, the vacancy's holes can bond the anions around it in many ways. So further starting structures brought those anions together, or moved one towards the empty site. The most promising new structures, if any, were also relaxed in r²SCAN, and count where it finds them clearly lower. A still lower one isn't ruled out. That near the valence-band top, and at so high a charge, (+2/+1) may not lie in the gap at all, given the error of the correction for the cell's size. That near the conduction-band bottom, and at so high a charge, (−2/−3) may not lie in the gap at all, given the error of the correction for the cell's size. Not every starting structure settled in the search for a distortion that traps an electron at a charge of +1, so a lower state at a charge of 0 may have been missed.", "The study in r²SCAN has these doubts, which the hybrid hasn't tested. With the Fermi level at the conduction-band bottom, Cu on In's site and a distant vacancy of Cu together cost 1.3 eV less, so there this vacancy may turn into such a pair."]}, "run_times": {"this_property": ["Our DFT code, r²SCAN single point (6 atoms, 64 k-points): 7 s on 4 vCPUs (AMD EPYC).", "Our DFT code, HSE06 single point with band energies, 2 runs (6 atoms, 147 k-points): 39 s (bands at 1 k-point) and 53 s (bands at 3 k-points) on 16 vCPUs (AMD EPYC).", "Our DFT code, HSE06 single point (6 atoms, 147 k-points): 48 s on 16 vCPUs (Intel Xeon).", "Our DFT code, r²SCAN single point with band energies (6 atoms, 147 k-points, bands at 4 k-points): 7 s on 4 vCPUs (AMD EPYC).", "Our DFT code, r²SCAN DFPT permittivity and Born charges with their ground state (6 atoms, 64 k-points): 2.6 min on 4 vCPUs (AMD EPYC).", "Our DFT code, r²SCAN DFPT Γ-point phonons with their ground state (6 atoms, 64 k-points): 11 min on 4 vCPUs (AMD EPYC).", "pydefect, finite-size charge corrections, 36 runs: 2 to 3 s each on 4 vCPUs, summing to 88 s.", "Its runs, timed or not, include those on the perfect crystal, and the semilocal search for the defect's structures."]}}